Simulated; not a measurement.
{"formula": "Ca2MnPt3", "space_group": "R-3m", "property": "electric field gradients and quadrupole couplings", "method": {"name": "r²SCAN", "program": "dft", "known_error": "These runs use the DFT code's usual PAW data, as the ground state did."}, "notes": ["The gradients are for atoms at rest. Vzz is the tensor's principal value of largest size. A coupling is the size of eQVzz/h, for the isotope's tabulated quadrupole moment Q (Stone, IAEA, INDC(NDS)-0833, 2021).", "Spin–orbit coupling is left out, which can move the gradients at and beside Pt. In our tests it moved some heavy elements' by next to nothing, and Bi's in Bi₂Se₃ by over half.", "We haven't compared a gradient at Pt with measurement, so the known error doesn't cover it.", "The gradients are those of the magnetic state, whose order, uneven filling of the orbitals or slight distortion can give a site a gradient or an asymmetry that the structure's symmetry forbids. Where it makes a site's atoms differ, the largest is given. An NQR line leaves out the hyperfine field of that order, which would split it.", "The remaining notes are on the crystal's structure and ground state.", "r²SCAN can give a metal moments that are too large, or that the real one lacks, and can choose the wrong order."], "caution": "Some of these results are doubtful; see the notes after them.", "structure": {"cell": {"a": 5.585, "c": 12.476}, "sites": [["Ca", "6c", 0, 0, 0.3751], ["Mn", "3a", 0, 0, 0], ["Pt", "9d", 0.5, 0, 0.5]], "relaxed_in": "r²SCAN", "starting_structure": "a guess, made by putting other elements into another crystal's structure, and relaxing or resizing it with learned potentials"}, "values": {"sites": {"Ca": {"Vzz_1e21_V_per_m2": -0.13, "asymmetry": 0.0, "isotope": "43Ca", "quadrupole_coupling_size_MHz": 0.128, "highest_NQR_line_MHz": 0.027}, "Mn": {"Vzz_1e21_V_per_m2": -7.53, "asymmetry": 0.0, "isotope": "55Mn", "quadrupole_coupling_size_MHz": 60.1, "highest_NQR_line_MHz": 18.0}, "Pt": {"Vzz_1e21_V_per_m2": -27.3, "asymmetry": 0.85, "Vzz_axis": "at 45° to its shortest bond (to Mn)"}}}, "ground_state": {"method": "r²SCAN", "program": "dft", "energy_above_hull_meV_per_atom": 0, "magnetic_order": "antiferromagnetic"}, "notes_on_the_results": {"notes": ["By Löwdin's projections in the DFT code, Pt's d orbitals hold 9.09 electrons, and dxy + dx²−y² − (dxz + dyz)/2 − dz² is +0.11, with z along the axis of Vzz. These counts move charge from anions to cations, so they compare only between sites with like neighbours, and to about 0.03 electron. A positive imbalance makes Vzz more positive, but uneven p orbitals, which aren't counted, often outweigh it.", "The gradient at Pt is what is left of large parts that cancel.", "At Ca and Mn, a coarser mesh of k-points may change the gradient by up to a quarter, or by 0.04 × 10²¹ V/m² where it is small.", "Where the asymmetry is near 1, Vzz's sign and axis say little."]}, "run_times": {"this_property": ["r²SCAN single point with electric field gradients (12 atoms, 864 k-points, spin-polarised): 1.9 min on 16 vCPUs (Intel Xeon).", "r²SCAN single point with electric field gradients on a coarser k-mesh as a check (12 atoms, 392 k-points, spin-polarised): 3.2 min on 4 vCPUs (Intel Xeon).", "r²SCAN single point (12 atoms, 392 k-points, spin-polarised): 24 s on 16 vCPUs (AMD EPYC).", "Together these used 50 vCPU-minutes."]}}